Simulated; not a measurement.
{"formula": "C5H4ClNO3S", "space_group": "P2_1/c", "property": "electric field gradients and quadrupole couplings", "method": {"name": "r²SCAN+rVV10", "program": "dft", "known_error": "In our tests on 74 crystals, 83 quadrupole couplings of various elements lay typically 10% from the measured ones, and within 25% four times in five, though small ones can be far off."}, "notes": ["The gradients are for atoms at rest. Vzz is the tensor's principal value of largest size. A coupling is the size of eQVzz/h, for the isotope's tabulated quadrupole moment Q (Stone, IAEA, INDC(NDS)-0833, 2021). A site's number counts its element's sites in the structure's order.", "Our tests had no ²H, and no ¹⁴N in a molecule. Where water or a CH₃, NH₃ or NH₄ group turns, a measured coupling is an average, and can be far smaller.", "The remaining notes are on the crystal's structure and ground state.", "In a crystal of molecules, the gap in r²SCAN+rVV10 was typically 35 to 45% narrower than by G₀W₀ in our tests."], "caution": "Some of these results are doubtful; see the notes after them.", "structure": {"cell": {"a": 7.1, "b": 6.6, "c": 14.607, "beta": 111.37}, "sites": [["C", "4e", 0.0176, 0.2307, 0.4031], ["C", "4e", 0.0861, 0.7107, 0.1978], ["C", "4e", 0.0913, 0.7239, 0.0361], ["C", "4e", 0.297, 0.6919, 0.2361], ["C", "4e", 0.3952, 0.681, 0.1703], ["H", "4e", 0.0221, 0.7394, 0.9572], ["H", "4e", 0.1795, 0.247, 0.9332], ["H", "4e", 0.3658, 0.6843, 0.0244], ["H", "4e", 0.4434, 0.1614, 0.3067], ["O", "4e", 0.3473, 0.1662, 0.1294], ["O", "4e", 0.3731, 0.0168, 0.8942], ["O", "4e", 0.3945, 0.6491, 0.91], ["N", "4e", 0.2915, 0.6946, 0.0736], ["S", "4e", 0.4441, 0.6694, 0.3653], ["Cl", "4e", 0.0519, 0.2062, 0.2279]], "relaxed_in": "r²SCAN+rVV10", "starting_structure": "a measured one from the Crystallography Open Database"}, "values": {"sites": {"C1": {"Vzz_1e21_V_per_m2": 2.86, "asymmetry": 0.48}, "C2": {"Vzz_1e21_V_per_m2": -3.64, "asymmetry": 0.11}, "C3": {"Vzz_1e21_V_per_m2": -3.38, "asymmetry": 0.87}, "C4": {"Vzz_1e21_V_per_m2": 1.72, "asymmetry": 0.51}, "C5": {"Vzz_1e21_V_per_m2": -3.53, "asymmetry": 0.86}, "H1": {"Vzz_1e21_V_per_m2": 2.81, "asymmetry": 0.05, "isotope": "2H", "quadrupole_coupling_size_MHz": 0.194, "highest_NQR_line_MHz": 0.148}, "H2": {"Vzz_1e21_V_per_m2": 2.8, "asymmetry": 0.07, "isotope": "2H", "quadrupole_coupling_size_MHz": 0.193, "highest_NQR_line_MHz": 0.148}, "H3": {"Vzz_1e21_V_per_m2": 2.53, "asymmetry": 0.15, "isotope": "2H", "quadrupole_coupling_size_MHz": 0.175, "highest_NQR_line_MHz": 0.138}, "H4": {"Vzz_1e21_V_per_m2": 2.79, "asymmetry": 0.07, "isotope": "2H", "quadrupole_coupling_size_MHz": 0.193, "highest_NQR_line_MHz": 0.148}, "O1": {"Vzz_1e21_V_per_m2": 12.0, "asymmetry": 0.19, "isotope": "17O", "quadrupole_coupling_size_MHz": 7.4, "highest_NQR_line_MHz": 2.2}, "O2": {"Vzz_1e21_V_per_m2": 11.9, "asymmetry": 0.18, "isotope": "17O", "quadrupole_coupling_size_MHz": 7.37, "highest_NQR_line_MHz": 2.2}, "O3": {"Vzz_1e21_V_per_m2": 12.2, "asymmetry": 0.33, "isotope": "17O", "quadrupole_coupling_size_MHz": 7.55, "highest_NQR_line_MHz": 2.22}, "N": {"Vzz_1e21_V_per_m2": 2.19, "asymmetry": 0.1, "isotope": "14N", "quadrupole_coupling_size_MHz": 1.08, "highest_NQR_line_MHz": 0.838}, "S": {"Vzz_1e21_V_per_m2": 2.65, "asymmetry": 0.5, "isotope": "33S", "quadrupole_coupling_size_MHz": 4.45, "highest_NQR_line_MHz": 2.32}, "Cl": {"Vzz_1e21_V_per_m2": 36.1, "asymmetry": 0.26, "Vzz_axis": "towards a neighbouring C", "isotope": "35Cl", "quadrupole_coupling_size_MHz": 71.3, "highest_NQR_line_MHz": 36.1}}}, "ground_state": {"method": "r²SCAN+rVV10", "program": "dft", "energy_above_hull_meV_per_atom": 272, "magnetic_order": "none"}, "notes_on_the_results": {"notes": ["By Löwdin's projections, Cl's p orbital along the axis of Vzz holds 1.24 electrons, and the two across it 1.91 each on average. These counts move charge from anions to cations, so they compare only between sites with like neighbours, and to about 0.03 electron. In our tests such counts followed large changes of a gradient, but not always those of about 10%.", "Where the asymmetry is near 1, Vzz's sign and axis say little."]}, "run_times": {"this_property": ["r²SCAN+rVV10 single point with electric field gradients (60 atoms, 64 k-points): 32 s on 16 vCPUs (Intel Xeon).", "r²SCAN+rVV10 single point (60 atoms, 64 k-points): 26 s on 16 vCPUs (AMD EPYC).", "Together these used 15 vCPU-minutes."]}}